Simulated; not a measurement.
{"formula": "MnCuGa2", "space_group": "P4/mmm", "property": "magnetic moments under pressure", "method": {"name": "r²SCAN, from cells of slightly less and more volume with the shape and atoms relaxed, at 0 K", "program": "dft", "known_error": "In our tests of r²SCAN on three strongly magnetic metals, the net moment's fall with pressure was within 12% of the measured one in two of them, but three times too small in YFe₂, and in 29 crystals whose d ln m/d ln V was 1 or more, another meta-GGA found no magnetic order in half, and typically differed by a factor of two in the rest."}, "notes": ["The remaining notes are on the crystal's structure and ground state.", "r²SCAN can give a metal moments that are too large, or that the real one lacks, and can choose the wrong order."], "values": {"log_moment_slope_with_log_volume": 1.08, "hydrostatic_bulk_modulus_GPa": 97.5}, "structure": {"cell": {"a": 3.856, "c": 3.642}, "sites": [["Mn", "1a", 0, 0, 0], ["Cu", "1c", 0.5, 0.5, 0], ["Ga", "2e", 0, 0.5, 0.5]], "relaxed_in": "r²SCAN", "starting_structure": "a calculated one from the Alexandria database"}, "ground_state": {"method": "r²SCAN", "program": "dft", "energy_above_hull_meV_per_atom": 32, "magnetic_order": "ferromagnetic"}, "notes_on_the_results": {"notes": ["With 2% less and more volume (steps of 0.02 in ln V), and the shape and atoms relaxed, in the same magnetic order, the pressure changes by +2.10 and −1.80 GPa, which is a bulk modulus of 97.5 GPa. Each 1% of volume changes a by 0.26% and c by 0.47%.", "The integral of the spin density's size, which is 0.98 μB per atom, changes by −2.19% when squeezed and by +2.14% when stretched, so d ln m/d ln V is 1.08. The net moment changes by −0.074 and +0.079 μB per formula unit."]}, "run_times": {"this_property": ["r²SCAN relaxation in a fixed cell, 7 runs (4 atoms, 3,744 k-points, spin-polarised, 1 step): 9 to 12 s each on 16 vCPUs (AMD EPYC), summing to 77 s."]}}